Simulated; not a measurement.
{"series": "surface segregation, as the crystal changes (dopant: Zn; its sublattice: cation sites; face: (10-10); cover: none)", "what_changes": "the crystal", "about": "These values are gathered from the members' own records, and the series may have further members that aren't given here. A pair of members is compared in the methods that have both. The methods disagree on it if two put it in opposite orders, each by more than any stated margin, and it's otherwise too close to tell if one is within that margin. Signs are counted likewise. A percentage is null where the mean size is within the margin. Agreement between methods doesn't show that they're right.", "quantities": [{"quantity": "the segregation energy from a deep layer to the lowest site in the outermost layer of the atoms that it replaces, with any cover left in place, in eV", "methods_and_checks": ["Plane-wave PAW DFT on slabs in the DFT code, with no zero-point terms. The structures were relaxed with r²SCAN+rVV10, and any other method is a single point on those. This sort of step missed our check against measurements. Against 6 measured segregation enthalpies on Si(001) and Ge(001), r²SCAN+rVV10 was off by 0.29 eV on average (53% of their mean size), and too low in 4. On the same structures the error was 0.30 eV (53%) in HSE06-D3(BJ), 0.26 eV (47%) in rev-vdW-DF2, 0.28 eV (51%) in RPBE. Of 9 differences over 0.3 eV between those cases, r²SCAN+rVV10 had the right sign in 8, and was off by 0.39 eV (72%) on average. The references are all one laboratory's, from growth that may not have reached equilibrium, and no compound was checked. RPBE has no dispersion term, so can put a state that dispersion binds, as it does a large adsorbed molecule, far too high. The methods' agreement is therefore also counted without it. "], "members": [{"member": "AlN", "note": "Its own record lists a doubt.", "r²SCAN+rVV10": -1.6, "HSE06-D3(BJ)": -2.03, "rev-vdW-DF2": -1.34, "RPBE": -1.47}, {"member": "GaN", "note": "Its own record lists a doubt.", "r²SCAN+rVV10": -1.13, "HSE06-D3(BJ)": -1.56, "rev-vdW-DF2": -0.86, "RPBE": -0.94}, {"member": "InN", "note": "Its own record lists a doubt.", "r²SCAN+rVV10": -1.23, "HSE06-D3(BJ)": -1.67, "rev-vdW-DF2": -0.89, "RPBE": -0.98}], "agreement": {"margin": 0.03, "all methods but RPBE": {"on_each_member's_sign": {"agree": 3, "disagree": 0}, "on_each_pair's_order": {"agree": 2, "disagree": 0, "too_close_to_tell": 1}}, "all methods": {"on_each_member's_sign": {"agree": 3, "disagree": 0}, "on_each_pair's_order": {"agree": 2, "disagree": 0, "too_close_to_tell": 1}}, "HSE06-D3(BJ) against r²SCAN+rVV10": {"on_each_member's_sign": {"agree": 3, "disagree": 0}, "on_each_pair's_order": {"agree": 3, "disagree": 0}, "mean_difference": -0.433, "mean_absolute_difference_as_percent_of_the_mean_size": 32.8, "mean_absolute_difference_in_changes_between_members_as_percent_of_their_mean_size": 2.1}, "rev-vdW-DF2 against r²SCAN+rVV10": {"on_each_member's_sign": {"agree": 3, "disagree": 0}, "on_each_pair's_order": {"agree": 2, "disagree": 0, "too_close_to_tell": 1}, "mean_difference": 0.29, "mean_absolute_difference_as_percent_of_the_mean_size": 22.0, "mean_absolute_difference_in_changes_between_members_as_percent_of_their_mean_size": 17.0}, "RPBE against r²SCAN+rVV10": {"on_each_member's_sign": {"agree": 3, "disagree": 0}, "on_each_pair's_order": {"agree": 3, "disagree": 0}, "mean_difference": 0.19, "mean_absolute_difference_as_percent_of_the_mean_size": 14.4, "mean_absolute_difference_in_changes_between_members_as_percent_of_their_mean_size": 25.5}}}, {"quantity": "the segregation energy from a deep layer to the lowest site in the second outermost layer of the atoms that it replaces, with any cover left in place, in eV", "methods_and_checks": ["Plane-wave PAW DFT on slabs in the DFT code, with no zero-point terms. The structures were relaxed with r²SCAN+rVV10, and any other method is a single point on those. This sort of step missed our check against measurements. Against 6 measured segregation enthalpies on Si(001) and Ge(001), r²SCAN+rVV10 was off by 0.29 eV on average (53% of their mean size), and too low in 4. On the same structures the error was 0.30 eV (53%) in HSE06-D3(BJ), 0.26 eV (47%) in rev-vdW-DF2, 0.28 eV (51%) in RPBE. Of 9 differences over 0.3 eV between those cases, r²SCAN+rVV10 had the right sign in 8, and was off by 0.39 eV (72%) on average. The references are all one laboratory's, from growth that may not have reached equilibrium, and no compound was checked. RPBE has no dispersion term, so can put a state that dispersion binds, as it does a large adsorbed molecule, far too high. The methods' agreement is therefore also counted without it. "], "members": [{"member": "AlN", "note": "Its own record lists a doubt.", "r²SCAN+rVV10": -0.05, "HSE06-D3(BJ)": -0.23, "rev-vdW-DF2": -0.01, "RPBE": -0.07}, {"member": "GaN", "note": "Its own record lists a doubt.", "r²SCAN+rVV10": 0.03, "HSE06-D3(BJ)": -0.18, "rev-vdW-DF2": 0.06, "RPBE": 0.02}, {"member": "InN", "note": "Its own record lists a doubt.", "r²SCAN+rVV10": -0.25, "HSE06-D3(BJ)": -0.57, "rev-vdW-DF2": -0.08, "RPBE": -0.13}], "agreement": {"margin": 0.03, "all methods but RPBE": {"on_each_member's_sign": {"agree": 1, "disagree": 1, "too_close_to_tell": 1}, "on_each_pair's_order": {"agree": 3, "disagree": 0}}, "all methods": {"on_each_member's_sign": {"agree": 1, "disagree": 1, "too_close_to_tell": 1}, "on_each_pair's_order": {"agree": 3, "disagree": 0}}, "HSE06-D3(BJ) against r²SCAN+rVV10": {"on_each_member's_sign": {"agree": 2, "disagree": 0, "too_close_to_tell": 1}, "on_each_pair's_order": {"agree": 3, "disagree": 0}, "mean_difference": -0.237, "mean_absolute_difference_as_percent_of_the_mean_size": 215.2, "mean_absolute_difference_in_changes_between_members_as_percent_of_their_mean_size": 50.0}, "rev-vdW-DF2 against r²SCAN+rVV10": {"on_each_member's_sign": {"agree": 1, "disagree": 0, "too_close_to_tell": 2}, "on_each_pair's_order": {"agree": 3, "disagree": 0}, "mean_difference": 0.08, "mean_absolute_difference_as_percent_of_the_mean_size": 72.7, "mean_absolute_difference_in_changes_between_members_as_percent_of_their_mean_size": 50.0}, "RPBE against r²SCAN+rVV10": {"on_each_member's_sign": {"agree": 2, "disagree": 0, "too_close_to_tell": 1}, "on_each_pair's_order": {"agree": 3, "disagree": 0}, "mean_difference": 0.03, "mean_absolute_difference_as_percent_of_the_mean_size": 45.5, "mean_absolute_difference_in_changes_between_members_as_percent_of_their_mean_size": 50.0}}}]}